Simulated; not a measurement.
{"formula": "C8H16O5Sn", "space_group": "C2/c", "property": "spin–orbit splittings at the band edges", "method": {"name": "r²SCAN with spin–orbit coupling", "program": "dft", "known_error": "In our tests on 11 semiconductors with no atom heavier than tellurium, r²SCAN's split-off energies were typically 5% under the measured ones (in Carrier and Wei, arXiv:cond-mat/0403409), while its gaps are usually too narrow, and its spin splittings have had only one test against measurement (Sakano et al., arXiv:1205.3005)."}, "notes": ["The bands, and so the gap, were made self-consistent with spin–orbit coupling, with no atom moved.", "The crystal has an inversion, which with time reversal keeps every level twofold, so no band's spins are split.", "Coordinates of k are in the reciprocal axes of the conventional cell.", "The remaining notes are on the crystal's structure and ground state.", "The gap in r²SCAN+rVV10 is typically 20 to 30% too narrow, by our tests."], "structure": {"cell": {"a": 16.526, "b": 6.35, "c": 11.549, "beta": 117.95}, "sites": [["Sn", "4e", 0, 0.1397, 0.25], ["H", "8f", 0.0036, 0.416, 0.8198], ["H", "8f", 0.1654, 0.1173, 0.4524], ["H", "8f", 0.1596, 0.2053, 0.8176], ["H", "8f", 0.1693, 0.2784, 0.331], ["H", "8f", 0.1734, 0.0411, 0.7067], ["H", "8f", 0.1771, 0.3041, 0.1316], ["H", "8f", 0.1741, 0.4199, 0.6166], ["H", "8f", 0.1883, 0.4228, 0.0017], ["C", "8f", 0.0029, 0.1175, 0.9844], ["C", "8f", 0.1463, 0.1256, 0.3481], ["C", "8f", 0.1894, 0.0553, 0.81], ["C", "8f", 0.2069, 0.4375, 0.1055], ["O", "4e", 0, 0.4908, 0.25], ["O", "8f", 0.0015, 0.2516, 0.0626], ["O", "8f", 0.0086, 0.1563, 0.8818]], "relaxed_in": "r²SCAN+rVV10", "starting_structure": "a measured one from the Crystallography Open Database"}, "values": {"r²SCAN_gap_without_the_coupling_eV": 3.58, "r²SCAN_gap_with_the_coupling_eV": 3.58, "valence_top_at": "near k = (0, 0.44, 0)", "conduction_bottom_at": "Γ", "valence_spin_splitting_meV": 0, "valence_spin_splitting_coefficient_α_eV_Å": 0, "conduction_spin_splitting_meV": 0, "conduction_spin_splitting_coefficient_α_eV_Å": 0}, "ground_state": {"method": "r²SCAN+rVV10", "program": "dft", "energy_above_hull_meV_per_atom": 119, "magnetic_order": "none"}, "notes_on_the_results": {"notes": ["Without the coupling, neither edge is a threefold level that lies clear of the other bands, so no split-off energy is given."]}, "run_times": {"this_property": ["r²SCAN single point, 2 runs (60 atoms): 9 s (24 k-points) and 14 s (72 k-points) on 16 vCPUs (AMD EPYC).", "r²SCAN single point with band energies, 2 runs (60 atoms, 24 k-points): 14 s (bands at 24 k-points) and 20 s (bands at 62 k-points) on 16 vCPUs (AMD EPYC).", "r²SCAN+SOC single point with band energies (60 atoms, 24 k-points, with a search for the band edges over many further k-points): 43 s on 16 vCPUs (AMD EPYC).", "Together these used 27 vCPU-minutes."]}}